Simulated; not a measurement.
{"formula": "BaNb2V2O11", "space_group": "R-3m", "property": "Bader charges", "method": {"name": "r²SCAN, with Bader's analysis of the density", "program": "our DFT code", "known_error": "In our tests on over 100 crystals, our DFT code's and VASP's mean charges of an element differed by 0.01 e in the median, and by about 0.3 e at most, in perchlorates, where our DFT code's match a calculation with all the electrons."}, "notes": ["Sites are numbered by element in the order of the structure's list, and are given only where an element's atoms differ by 0.05 e or more.", "A Bader charge is not an oxidation state: in a salt it's usually smaller, and in an alloy it also counts how the atoms share the space.", "Our own script averages the atoms' charges, and gives any maximum of the density on a bond between two like atoms of a non-metal or metalloid to those atoms.", "The remaining notes are on the crystal's structure and ground state.", "In our tests on thirteen oxides of pentavalent V, the gap in r²SCAN was from 13% narrower than the measured one to 30% wider, and more often wider."], "structure": {"cell": {"a": 5.556, "c": 28.254}, "sites": [["Ba", "3a", 0, 0, 0], ["Nb", "6c", 0, 0, 0.1306], ["V", "6c", 0, 0, 0.3982], ["O", "6c", 0, 0, 0.3401], ["O", "9d", 0.5, 0, 0.5], ["O", "18h", 0.1616, 0.8384, 0.0831]], "relaxed_in": "r²SCAN", "starting_structure": "a calculated one from the Materials Project"}, "values": {"mean_charges_e": {"Ba": 1.69, "Nb": 2.96, "V": 2.27, "O": -1.11}, "charges_of_unlike_sites_e": {"O1": -0.97, "O2": -1.12, "O3": -1.14}, "mean_basin_volumes_Å3": {"Ba": 24.6, "Nb": 9.0, "V": 7.7, "O": 16.8}}, "ground_state": {"method": "r²SCAN", "program": "our DFT code", "energy_above_hull_meV_per_atom": 0, "magnetic_order": "none"}, "notes_on_the_results": {"notes": ["The basins leave out 3% of the cell, where the density is under 0.001 electrons per bohr³."]}, "run_times": {"this_property": ["Our DFT code, r²SCAN single point with Bader charges (16 atoms, 196 k-points): 12 s on 4 vCPUs (AMD EPYC)."]}}